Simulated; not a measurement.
{"material": "amorphous Si₄₆Ge₂₉Al₁₃B₁₂ oxide", "family": "silicate glasses and oxynitrides", "design": {"base": "Si", "second": "B", "second_percent": 12, "third": "Ge", "third_percent": 29, "fourth": "Al", "fourth_percent": 13, "nitrogen": 0}, "nominal_atomic_percent": {"Al": 4.52, "B": 4.17, "Ge": 10.09, "O": 65.22, "Si": 16.0}, "method": "One cell of this glass, which learned potentials quenched from the melt and DFT then relaxed. One cell's values scatter about the glass's. Springs kept the hot anions from pairing. So fast a quench leaves more disorder than a real glass has, and the composition may really crystallise or unmix. VASP then calculated the cells in r²SCAN+rVV10 at one k-point, without spin. A learned potential proposes how the ions follow a strain or a field, and directions in which it slides are pinned. That can leave one cell's modulus a fifth too high. The moduli are Voigt's averages, an upper bound. Neighbours are counted within 1.32 times the cation's usual distance to its three nearest anions, and their means are over the cations. The mean bond length averages each kind of bond's median. The formation energy is from the elements' crystals and molecules, with no correction. The electrons' responses are plain r²SCAN's. The spectrum is of independent electrons on a finer mesh, with the empty bands raised by HSE06's shift. Tauc's line is fitted where α is 30,000 to 100,000 per cm, and no gap is given where it ends well below the cells' lowest transitions. The index is at 633 nm, from ε∞ in a finite field, with that spectrum's dispersion.", "check_against_measurements": {"summary": "Against measurements on dense films and bulk glasses of oxides and oxynitrides, this method's mean error, and its root-mean-square error in a change, were: density 1% low and 5% (45 cases); Young's modulus 18% low and 21% (29 cases); index 1% high and 3% (34 cases); dielectric constant κ 3% low and 37% (76 cases); Tauc gap 13% low and 23% (31 cases, and 1 with no value). Over amorphous materials of all sorts, they were 1% high and 2% for 50 bond lengths, and 1% high and 13% for 53 coordination numbers. No formation energy or thermal conductivity was compared.", "properties": {"density": {"bar": "met", "least_change_taken_as_resolved": "12%"}, "Young's modulus": {"bar": "missed, with an error in a change of 21% (23% among films), against a bar of 11% and 64% for predicting no change", "least_change_taken_as_resolved": "26%"}, "refractive index": {"bar": "missed, with an error in a change of 4.1% among films, against a bar of 3.5% and 19% for predicting no change", "least_change_taken_as_resolved": "7%"}, "dielectric constant κ": {"bar": "missed, with an error in a change of 37% (45% among films), against a bar of 15% and 90% for predicting no change", "least_change_taken_as_resolved": "57%"}, "Tauc gap": {"bar": "missed, with an error in a change of 23%, against a bar of 9% and 39% for predicting no change", "least_change_taken_as_resolved": "26%"}, "mean bond length": {"bar": "missed, with an error in a change of 2.7% among films, against a bar of 2% and 22% for predicting no change", "least_change_taken_as_resolved": "4%"}, "mean coordination number": {"bar": "missed, with an error in a change of 13% (15% among films), against a bar of 10% and 69% for predicting no change", "least_change_taken_as_resolved": "17%"}}}, "atoms_in_the_cell": {"Al": 4, "B": 4, "Ge": 10, "O": 64, "Si": 16}, "density_g_per_cm3": 2.919, "youngs_modulus_gpa": 79.372, "mean_coordination": 3.941, "mean_bond_length_angstrom": 1.653, "formation_energy_ev_per_atom": -2.565, "bulk_modulus_gpa": 47.536, "shear_modulus_gpa": 32.484, "failures": [], "structure_from_the_learned_potential": {"cubic_cell_side_angstrom": 11.051, "positions_angstrom": {"Al": [[3.649, 9.57, 2.071], [0.467, 3.309, 2.749], [5.024, 8.632, 6.872], [7.795, 10.297, 8.214]], "B": [[8.059, 10.603, 10.599], [4.499, 7.962, 4.133], [8.905, 5.87, 9.398], [9.289, 0.319, 1.655]], "Ge": [[9.82, 4.817, 6.843], [5.324, 0.579, 3.306], [7.493, 2.471, 2.093], [8.151, 2.442, 9.9], [0.995, 0.268, 2.642], [6.242, 5.968, 3.417], [9.045, 7.341, 3.05], [5.962, 8.495, 9.477], [7.347, 6.441, 0.564], [0.161, 2.716, 10.678]], "O": [[0.518, 1.101, 10.118], [2.832, 0.239, 9.279], [8.137, 2.163, 5.067], [1.361, 4.752, 2.762], [5.599, 2.686, 6.36], [5.996, 4.634, 4.522], [2.591, 6.749, 7.09], [8.826, 5.209, 8.207], [1.71, 1.971, 5.582], [9.67, 8.897, 3.528], [10.894, 9.074, 5.967], [6.487, 0.068, 4.536], [0.71, 10.909, 7.734], [8.193, 3.788, 2.997], [1.715, 1.991, 3.056], [8.548, 7.445, 1.36], [2.522, 5.961, 0.313], [7.349, 2.666, 0.365], [0.493, 8.386, 8.389], [0.936, 5.887, 9.254], [8.522, 10.622, 0.78], [7.626, 6.913, 3.968], [0.853, 7.92, 10.899], [4.829, 7.337, 8.181], [10.334, 6.211, 3.332], [8.761, 4.637, 5.482], [3.685, 3.428, 4.668], [3.448, 5.135, 9.063], [8.056, 5.411, 10.378], [10.756, 2.852, 1.266], [6.119, 7.287, 10.682], [6.57, 9.019, 7.788], [3.816, 0.876, 4.183], [1.834, 4.407, 6.463], [4.601, 5.057, 6.713], [1.43, 7.377, 2.294], [0.402, 10.794, 4.177], [6.525, 5.451, 1.737], [4.82, 6.938, 3.235], [7.15, 2.831, 8.526], [5.054, 7.866, 5.378], [7.273, 0.634, 6.987], [1.696, 2.269, 8.09], [3.371, 8.39, 0.832], [9.007, 10.719, 5.254], [10.619, 0.132, 1.628], [5.121, 10.559, 1.999], [10.948, 6.132, 6.651], [10.627, 3.248, 6.953], [2.27, 10.619, 1.834], [8.125, 0.616, 9.663], [10.471, 3.119, 4.104], [1.605, 3.664, 10.419], [9.739, 3.107, 9.757], [5.21, 1.021, 8.486], [8.63, 1.166, 2.493], [3.735, 8.968, 3.714], [9.686, 6.966, 9.635], [1.591, 6.483, 4.714], [5.91, 2.141, 2.721], [4.068, 10.016, 7.254], [4.833, 9.772, 9.792], [7.544, 9.525, 9.935], [9.385, 9.858, 7.938]], "Si": [[7.756, 0.641, 5.329], [0.928, 6.201, 3.259], [6.23, 1.873, 7.592], [0.221, 7.32, 9.548], [1.426, 0.834, 8.797], [10.883, 9.562, 7.518], [2.794, 2.093, 4.395], [8.943, 3.423, 4.412], [1.171, 2.965, 6.741], [3.882, 6.032, 7.786], [10.259, 9.839, 4.699], [4.206, 10.769, 8.658], [2.099, 7.454, 0.817], [1.46, 5.974, 6.224], [2.146, 5.135, 10.045], [4.947, 3.981, 5.556]]}}, "structure_relaxed_by_dft": {"cubic_cell_side_angstrom": 11.017, "positions_angstrom": {"Al": [[3.651, 9.551, 2.035], [0.465, 3.309, 2.744], [5.014, 8.614, 6.846], [7.779, 10.274, 8.185]], "B": [[8.026, 10.567, 10.571], [4.468, 7.944, 4.109], [8.869, 5.832, 9.373], [9.254, 0.318, 1.659]], "Ge": [[9.781, 4.815, 6.828], [5.314, 0.573, 3.297], [7.47, 2.48, 2.089], [8.122, 2.444, 9.863], [1.005, 0.273, 2.61], [6.209, 5.945, 3.405], [9.018, 7.325, 3.038], [5.949, 8.46, 9.438], [7.326, 6.393, 0.563], [0.161, 2.702, 10.653]], "O": [[0.496, 1.08, 10.097], [2.815, 0.233, 9.278], [8.101, 2.18, 5.051], [1.368, 4.745, 2.76], [5.564, 2.658, 6.328], [5.988, 4.607, 4.505], [2.593, 6.737, 7.093], [8.763, 5.197, 8.172], [1.704, 1.961, 5.569], [9.637, 8.892, 3.498], [10.875, 9.032, 5.934], [6.477, 0.059, 4.528], [0.708, 10.871, 7.705], [8.183, 3.805, 2.976], [1.714, 1.995, 3.038], [8.536, 7.405, 1.343], [2.514, 5.936, 0.328], [7.314, 2.661, 0.361], [0.5, 8.343, 8.36], [0.925, 5.841, 9.239], [8.476, 10.596, 0.789], [7.59, 6.904, 3.95], [0.842, 7.888, 10.872], [4.832, 7.318, 8.164], [10.31, 6.199, 3.337], [8.735, 4.659, 5.454], [3.663, 3.429, 4.648], [3.45, 5.11, 9.047], [8.045, 5.346, 10.366], [10.705, 2.851, 1.272], [6.109, 7.249, 10.643], [6.553, 9.01, 7.749], [3.804, 0.868, 4.173], [1.823, 4.398, 6.454], [4.6, 5.044, 6.693], [1.434, 7.376, 2.297], [0.431, 10.757, 4.15], [6.483, 5.41, 1.729], [4.777, 6.906, 3.216], [7.115, 2.836, 8.493], [5.034, 7.856, 5.351], [7.26, 0.639, 6.965], [1.684, 2.262, 8.078], [3.371, 8.37, 0.802], [9.014, 10.718, 5.236], [10.588, 0.128, 1.612], [5.135, 10.515, 1.984], [10.911, 6.133, 6.647], [10.577, 3.236, 6.937], [2.288, 10.618, 1.789], [8.102, 0.614, 9.626], [10.449, 3.116, 4.106], [1.621, 3.629, 10.412], [9.717, 3.104, 9.717], [5.189, 1.015, 8.466], [8.605, 1.171, 2.502], [3.703, 8.951, 3.679], [9.643, 6.935, 9.613], [1.601, 6.475, 4.713], [5.888, 2.146, 2.727], [4.04, 9.981, 7.24], [4.825, 9.739, 9.777], [7.516, 9.489, 9.903], [9.357, 9.805, 7.902]], "Si": [[7.745, 0.651, 5.311], [0.938, 6.195, 3.261], [6.204, 1.864, 7.567], [0.212, 7.283, 9.521], [1.413, 0.822, 8.779], [10.857, 9.517, 7.487], [2.782, 2.087, 4.378], [8.917, 3.436, 4.399], [1.155, 2.955, 6.726], [3.886, 6.01, 7.774], [10.245, 9.815, 4.676], [4.186, 10.732, 8.646], [2.096, 7.435, 0.816], [1.458, 5.97, 6.223], [2.149, 5.103, 10.029], [4.931, 3.964, 5.534]]}}, "run_times": ["melt and quench on the learned potential PET-MAD-S 1.6 (with VASP's single points, to correct its pressure), 6 runs (98 to 103 atoms): 5,359 to 7,446 s each on 4 vCPUs (AMD EPYC).", "r²SCAN+rVV10 relaxation in VASP, 6 runs (98 to 103 atoms): 645 to 4,842 s each on 16 vCPUs (AMD EPYC, Intel Xeon).", "r²SCAN response to a field in VASP, 4 runs (98 to 103 atoms): 2,000 to 2,400 s each on 16 vCPUs (AMD EPYC).", "r²SCAN+rVV10 force constants in VASP, 4 runs (98 to 103 atoms): 884 to 1,801 s each on 16 vCPUs (AMD EPYC, Intel Xeon).", "r²SCAN+rVV10 elastic constants in VASP, 5 runs (98 to 103 atoms): 1,724 to 3,140 s each on 16 vCPUs (AMD EPYC).", "HSE06 levels in VASP, 4 runs (98 to 103 atoms): 164 to 216 s each on 16 vCPUs (AMD EPYC, Intel Xeon).", "r²SCAN optical spectrum in VASP, 4 runs (98 to 103 atoms): 489 to 977 s each on 16 vCPUs (AMD EPYC).", "r²SCAN response to a field in VASP (again, by damped steps, as the Born charges had missed their sum rule), 2 runs (98 to 103 atoms): 3,155 to 5,095 s each on 16 vCPUs (AMD EPYC).", "r²SCAN+rVV10 elastic constants in VASP, with no result: 1,540 s on 16 vCPUs (AMD EPYC)."]}